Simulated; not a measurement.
{"series": "Ions by the loss of acac from Rh(acac)(C2H4)ₙ, in the gas", "what_changes": "the number of C2H4 ligands, n", "about": "These values are gathered from the members' own records, and the series may have further members that aren't given here. A pair of members is compared in the methods that have both. The methods disagree on it if two put it in opposite orders, each by more than any stated margin, and it's otherwise too close to tell if one is within that margin. Signs are counted likewise. A percentage is null where the mean size is within the margin. Agreement between methods doesn't show that they're right.", "quantities": [{"quantity": "the threshold at 0 K of dissociative attachment, with the electron on what is lost, in eV", "methods_and_checks": ["A threshold is the least energy that an electron has to bring for the parts at rest, with no barrier or resonance calculated, and a negative one means that the step gives out energy. Single points in PySCF, in a triple-zeta basis with diffuse functions (quadruple zeta for CCSD(T)), on ωB97X-D3(BJ) structures, with a shared spin–orbit shift and, unless the value is vertical, zero-point energy. A member may never have been made. Each ion has the lowest form that any start reached. Other isomers weren't searched for, and may lie lower. Thresholds of attachment aren't checked against measurements."], "members": [{"member": "e⁻ + Rh(acac) → Rh + acac⁻", "note": "The methods disagree on the spin of Rh(acac): the triplet is lower in B2GP-PLYP-D3(BJ), by up to 0.03 eV. The relaxed Rh(acac) is taken as the singlet in every method. In ωB97M-V, Rh(acac) is a mixture of spins (⟨S²⟩ is 0.41, against 0.00 for a pure singlet), and no energy is corrected for that. Its own record has more doubts.", "ωB97M-V": 0.75, "PBE0-D3(BJ)": 0.53, "r²SCAN-D4": 0.69, "B2GP-PLYP-D3(BJ)": 0.51, "CCSD(T)": 0.6}, {"member": "e⁻ + Rh(acac)(C2H4) → Rh(C2H4) + acac⁻", "ωB97M-V": 0.66, "PBE0-D3(BJ)": 0.68, "r²SCAN-D4": 0.92, "B2GP-PLYP-D3(BJ)": 0.73}, {"member": "e⁻ + Rh(acac)(C2H4)2 → Rh(C2H4)2 + acac⁻", "ωB97M-V": 0.91, "PBE0-D3(BJ)": 0.93, "r²SCAN-D4": 1.19, "B2GP-PLYP-D3(BJ)": 1.15}], "agreement": {"margin": 0.05, "all methods": {"on_each_member's_sign": {"agree": 3, "disagree": 0}, "on_each_pair's_order": {"agree": 2, "disagree": 1}}, "PBE0-D3(BJ) against ωB97M-V": {"on_each_member's_sign": {"agree": 3, "disagree": 0}, "on_each_pair's_order": {"agree": 2, "disagree": 1}, "mean_difference": -0.06, "mean_absolute_difference_as_percent_of_the_mean_size": 11.2, "mean_absolute_difference_in_changes_between_members_as_percent_of_their_mean_size": 96.0}, "r²SCAN-D4 against ωB97M-V": {"on_each_member's_sign": {"agree": 3, "disagree": 0}, "on_each_pair's_order": {"agree": 2, "disagree": 1}, "mean_difference": 0.16, "mean_absolute_difference_as_percent_of_the_mean_size": 25.9, "mean_absolute_difference_in_changes_between_members_as_percent_of_their_mean_size": 136.0}, "B2GP-PLYP-D3(BJ) against ωB97M-V": {"on_each_member's_sign": {"agree": 3, "disagree": 0}, "on_each_pair's_order": {"agree": 2, "disagree": 1}, "mean_difference": 0.0233, "mean_absolute_difference_as_percent_of_the_mean_size": 23.7, "mean_absolute_difference_in_changes_between_members_as_percent_of_their_mean_size": 192.0}}}, {"quantity": "the threshold at 0 K of dissociative ionisation, in eV", "methods_and_checks": ["A threshold is the least energy that an electron has to bring for the parts at rest, with no barrier or resonance calculated, and a negative one means that the step gives out energy. Single points in PySCF, in a triple-zeta basis with diffuse functions (quadruple zeta for CCSD(T)), on ωB97X-D3(BJ) structures, with a shared spin–orbit shift and, unless the value is vertical, zero-point energy. A member may never have been made. Each ion has the lowest form that any start reached. Other isomers weren't searched for, and may lie lower. The check that follows covers only the members that are marked as within it. On 16 measured thresholds of dissociative ionisation (of halomethanes, three hydrides and three carbonyls), ωB97M-V is off by a mean of 0.25 eV (2.1%), which passes the limit of 3% that was set beforehand, as do its trends."], "members": [{"member": "e⁻ + Rh(acac) → Rh⁺ + acac + 2 e⁻", "note": "The methods disagree on the spin of Rh(acac): the triplet is lower in B2GP-PLYP-D3(BJ), by up to 0.03 eV. The relaxed Rh(acac) is taken as the singlet in every method. CCSD(T) is unsure, since its triples move it by 0.61 eV for this value. Its own record has more doubts.", "ωB97M-V": 10.57, "PBE0-D3(BJ)": 10.74, "r²SCAN-D4": 11.1, "B2GP-PLYP-D3(BJ)": 10.72, "CCSD(T)": 10.78}, {"member": "e⁻ + Rh(acac)(C2H4) → Rh(C2H4)⁺ + acac + 2 e⁻", "ωB97M-V": 10.39, "PBE0-D3(BJ)": 10.46, "r²SCAN-D4": 10.79, "B2GP-PLYP-D3(BJ)": 10.74}, {"member": "e⁻ + Rh(acac)(C2H4)2 → Rh(C2H4)2⁺ + acac + 2 e⁻", "note": "The methods disagree on the spin of Rh(C2H4)2⁺: the triplet is lower in ωB97M-V, by up to 0.07 eV. The relaxed Rh(C2H4)2⁺ is taken as the singlet in every method.", "ωB97M-V": 10.58, "PBE0-D3(BJ)": 10.5, "r²SCAN-D4": 10.69, "B2GP-PLYP-D3(BJ)": 10.81}], "agreement": {"margin": 0.05, "all methods": {"on_each_member's_sign": {"agree": 3, "disagree": 0}, "on_each_pair's_order": {"agree": 0, "disagree": 2, "too_close_to_tell": 1}}, "PBE0-D3(BJ) against ωB97M-V": {"on_each_member's_sign": {"agree": 3, "disagree": 0}, "on_each_pair's_order": {"agree": 1, "disagree": 0, "too_close_to_tell": 2}, "mean_difference": 0.0533, "mean_absolute_difference_as_percent_of_the_mean_size": 1.0, "mean_absolute_difference_in_changes_between_members_as_percent_of_their_mean_size": 131.6}, "r²SCAN-D4 against ωB97M-V": {"on_each_member's_sign": {"agree": 3, "disagree": 0}, "on_each_pair's_order": {"agree": 1, "disagree": 1, "too_close_to_tell": 1}, "mean_difference": 0.347, "mean_absolute_difference_as_percent_of_the_mean_size": 3.3, "mean_absolute_difference_in_changes_between_members_as_percent_of_their_mean_size": 221.1}, "B2GP-PLYP-D3(BJ) against ωB97M-V": {"on_each_member's_sign": {"agree": 3, "disagree": 0}, "on_each_pair's_order": {"agree": 1, "disagree": 0, "too_close_to_tell": 2}, "mean_difference": 0.243, "mean_absolute_difference_as_percent_of_the_mean_size": 2.3, "mean_absolute_difference_in_changes_between_members_as_percent_of_their_mean_size": 105.3}}}, {"quantity": "the threshold at 0 K of dissociative attachment, with the electron on what remains, in eV", "methods_and_checks": ["A threshold is the least energy that an electron has to bring for the parts at rest, with no barrier or resonance calculated, and a negative one means that the step gives out energy. Single points in PySCF, in a triple-zeta basis with diffuse functions (quadruple zeta for CCSD(T)), on ωB97X-D3(BJ) structures, with a shared spin–orbit shift and, unless the value is vertical, zero-point energy. A member may never have been made. Each ion has the lowest form that any start reached. Other isomers weren't searched for, and may lie lower. Thresholds of attachment aren't checked against measurements."], "members": [{"member": "e⁻ + Rh(acac) → Rh⁻ + acac", "note": "The methods disagree on the spin of Rh(acac): the triplet is lower in B2GP-PLYP-D3(BJ), by up to 0.03 eV. The relaxed Rh(acac) is taken as the singlet in every method. In ωB97M-V, Rh(acac) is a mixture of spins (⟨S²⟩ is 0.41, against 0.00 for a pure singlet), and no energy is corrected for that. Its own record has more doubts.", "ωB97M-V": 2.46, "PBE0-D3(BJ)": 2.3, "r²SCAN-D4": 2.39, "B2GP-PLYP-D3(BJ)": 2.35, "CCSD(T)": 2.21}, {"member": "e⁻ + Rh(acac)(C2H4) → Rh(C2H4)⁻ + acac", "note": "In ωB97M-V, Rh(C2H4)⁻ is a mixture of spins (⟨S²⟩ is 0.53, against 0.00 for a pure singlet), and no energy is corrected for that.", "ωB97M-V": 3.07, "PBE0-D3(BJ)": 2.9, "r²SCAN-D4": 2.97, "B2GP-PLYP-D3(BJ)": 3.26}, {"member": "e⁻ + Rh(acac)(C2H4)2 → Rh(C2H4)2⁻ + acac", "ωB97M-V": 2.72, "PBE0-D3(BJ)": 2.63, "r²SCAN-D4": 2.74, "B2GP-PLYP-D3(BJ)": 2.66}], "agreement": {"margin": 0.05, "all methods": {"on_each_member's_sign": {"agree": 3, "disagree": 0}, "on_each_pair's_order": {"agree": 3, "disagree": 0}}, "PBE0-D3(BJ) against ωB97M-V": {"on_each_member's_sign": {"agree": 3, "disagree": 0}, "on_each_pair's_order": {"agree": 3, "disagree": 0}, "mean_difference": -0.14, "mean_absolute_difference_as_percent_of_the_mean_size": 5.1, "mean_absolute_difference_in_changes_between_members_as_percent_of_their_mean_size": 13.1}, "r²SCAN-D4 against ωB97M-V": {"on_each_member's_sign": {"agree": 3, "disagree": 0}, "on_each_pair's_order": {"agree": 3, "disagree": 0}, "mean_difference": -0.05, "mean_absolute_difference_as_percent_of_the_mean_size": 2.3, "mean_absolute_difference_in_changes_between_members_as_percent_of_their_mean_size": 19.7}, "B2GP-PLYP-D3(BJ) against ωB97M-V": {"on_each_member's_sign": {"agree": 3, "disagree": 0}, "on_each_pair's_order": {"agree": 3, "disagree": 0}, "mean_difference": 0.00667, "mean_absolute_difference_as_percent_of_the_mean_size": 4.4, "mean_absolute_difference_in_changes_between_members_as_percent_of_their_mean_size": 49.2}}}]}